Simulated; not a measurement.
{"formula": "SrPd2GaAl", "space_group": "P4/nmm", "property": "Bader charges", "method": {"name": "r²SCAN, with Bader's analysis of the density", "program": "our DFT code", "known_error": "In our tests on over 100 crystals, our DFT code's and VASP's mean charges of an element differed by 0.01 e in the median, and by about 0.3 e at most, in perchlorates, where our DFT code's match a calculation with all the electrons."}, "notes": ["Sites are numbered by element in the order of the structure's list, and are given only where an element's atoms differ by 0.05 e or more.", "A Bader charge is not an oxidation state: in a salt it's usually smaller, and in an alloy it also counts how the atoms share the space.", "Our own script averages the atoms' charges, and gives any maximum of the density on a bond between two like atoms of a non-metal or metalloid to those atoms.", "Electrons between the atoms, as in an electride, count as an atom's unless the density has a maximum there."], "structure": {"origin_choice": 2, "cell": {"a": 4.505, "c": 9.855}, "sites": [["Sr", "2c", 0.25, 0.25, 0.2483], ["Pd", "2a", 0.75, 0.25, 0], ["Pd", "2c", 0.25, 0.25, 0.6267], ["Ga", "2b", 0.75, 0.25, 0.5], ["Al", "2c", 0.25, 0.25, 0.8835]], "relaxed_in": "r²SCAN", "starting_structure": "a calculated one from the Open Quantum Materials Database"}, "values": {"mean_charges_e": {"Sr": 1.41, "Pd": -1.53, "Ga": 0.17, "Al": 1.49}, "charges_of_unlike_sites_e": {"Pd1": -1.68, "Pd2": -1.39}, "mean_basin_volumes_Å3": {"Sr": 18.3, "Pd": 27.0, "Ga": 17.7, "Al": 10.0}}, "ground_state": {"method": "r²SCAN", "program": "our DFT code", "energy_above_hull_meV_per_atom": 43, "magnetic_order": "none"}, "run_times": {"this_property": ["Our DFT code, r²SCAN single point with Bader charges (10 atoms, 432 k-points): 32 s on 4 vCPUs (AMD EPYC)."]}}